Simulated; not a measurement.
{"formula": "Zn8GaAl2", "space_group": "C2/m", "property": "optical response and colour of a metal", "method": {"name": "r²SCAN", "program": "dft", "known_error": "In our tests on 21 metals, its reflectance near 633 nm missed the measured one by 4 percentage points in the median, but by 19 to 28 in copper, TiN and AuAl₂, and in an earlier test by 38 in VN."}, "notes": ["The spectrum is that of independent particles, without local fields or spin–orbit coupling. The free electrons' damping isn't calculated, but taken as 0.1 eV. The transitions between bands are smeared by 0.1 eV, and their lifetimes, which would smooth peaks and dips, are left out.", "A reflectance is a flat surface's at normal incidence, and the colour is that of its mirror reflection in daylight. They and ε are means over polarisations. The film is free-standing and has that mean ε, and the sunlight is AM1.5G. The sphere is far smaller than the wavelength, and a value for a range is a mean over photon energy. The dip is the lowest clear local minimum from 390 to 750 nm, and its place is only rough.", "The lowest plasmon is taken as the first energy at which ε₁ rises through zero with an ε₂ under 2, or under 5 if that zero is sharp. The strongest peak of energy loss can lie far higher. Over 8 eV ε₁ often grazes zero, so the plasmon can be many eV wide, and another zero could have counted. Its energy hasn't been tested against measurement."], "values": {"unscreened_plasma_energy_of_free_electrons_eV": 10.48, "least_unscreened_plasma_energy_over_polarisations_eV": 9.74, "polarisation_of_plasmon_and_onset": "in the direction in which the crystal conducts best", "lowest_plasmon_eV": 13.33, "interband_onset_eV": null, "reflectance_percent": {"450 nm": 80, "550 nm": 76, "633 nm": 88, "650 nm": 90}, "permittivity_at_633_nm": {"ε1": -28, "ε2": 10}, "dip_in_reflectance": {"wavelength_nm": 540, "reflectance_percent": 75}, "interband_ε2": {"0.5 eV": 169, "0.75 eV": 46, "1 eV": 19, "1.25 eV": 10, "1.5 eV": 7.3, "2 eV": 9.5, "3 eV": 11, "5 eV": 1.5}, "plasmonic_quality_−ε1/ε2_at_633_nm": 2.8, "colour_CIELAB": {"L*": 91, "a*": 6, "b*": -1, "C*": 6}, "sunlight_absorbed_by_an_opaque_piece_percent": 10, "daylight_through_a_10_nm_film_percent": 17, "width_of_hyperbolic_range_eV": 0.0, "absorption_of_a_small_sphere_in_water_um2_per_um3": {"400 to 700 nm": 6.2, "700 to 1350 nm": 0.41}, "mean_interband_ε2_from_800_to_2500_nm": 35}, "structure": {"cell": {"a": 14.247, "b": 3.902, "c": 6.176, "beta": 106.28}, "sites": [["Zn", "4i", 0.0905, 0, 0.4573], ["Zn", "4i", 0.1822, 0, 0.9089], ["Zn", "4i", 0.3632, 0, 0.8197], ["Zn", "4i", 0.4545, 0, 0.2763], ["Ga", "2a", 0, 0, 0], ["Al", "4i", 0.2733, 0, 0.3617]], "relaxed_in": "r²SCAN", "starting_structure": "a calculated one from the Alexandria database"}, "ground_state": {"method": "r²SCAN", "program": "dft", "energy_above_hull_meV_per_atom": 46, "magnetic_order": "none"}, "notes_on_the_results": {"notes": ["The free electrons' plasma energy is 10.48 eV (11.0 along b, 10.7 at 19° from a and 9.7 at 35° from c). The plasmon is given for light polarised in the direction in which the crystal conducts best. With the transitions between bands, the lowest plasmon lies at 13.33 eV, where that polarisation's ε₁ rises through zero and ε₂, with the free electrons' part, is 0.58.", "Up to 8 eV, the mean ε₂ of the transitions between bands has a local peak of 20 at 2.5 eV. For light polarised in the direction in which the crystal conducts best, the ε₂ of the transitions between bands is already over 1 at 0.3 eV, the lowest energy that is looked at, so no onset is given. A clear window, in which it stays under 1 just above the plasmon, is looked for only where the plasmon lies under 5 eV.", "At 633 nm, depending on the polarisation, the reflectance runs from 87 to 89%, a contrast of 3 points by the unrounded values.", "The absorption of a small sphere of it in water has no strong, clear peak between 0.5 and 5 eV, but rises to 42 μm² per μm³ by 5 eV. The sphere's plasmon needs ε₁ near −3.5 and a small ε₂."]}, "run_times": {"this_property": ["r²SCAN single point with independent-particle optics (11 atoms, 392 k-points, 196-point k-mesh for the optics, 113 bands, k·p interpolation between the k-points): 51 s on 16 vCPUs (AMD EPYC)."]}}